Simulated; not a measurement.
{"formula": "CsH2PO4", "space_group": "P2_1", "property": "infrared spectrum", "method": {"name": "r²SCAN, from the harmonic vibrations at Γ and the Born charges", "program": "dft", "known_error": "In our tests of r²SCAN on 200 measured infrared and Raman lines of 41 crystals, half of the frequencies were within 1.6% and nine in ten within 7%, soft ones worst, but no intensity was compared with a measurement."}, "notes": ["By symmetry, the optical modes are 23A + 22B, seen in both Raman and infrared spectra.", "Only a few kinds of bond are examined in naming a mode's motion, so it may also stretch others.", "The lines are at their harmonic, transverse frequencies. Stability away from Γ wasn't calculated. Intensities are areas, averaged over directions and for a mole of the formula as it's written. A relative one has the largest as 100. Brackets give the direction of the field that is absorbed. Only the main shares of the kinetic energy are given.", "The remaining notes are on the crystal's structure and ground state.", "The gap in r²SCAN is typically 20 to 30% too narrow, by our tests."], "caution": "Some of these results are doubtful; see the notes after them.", "structure": {"cell": {"a": 4.917, "b": 6.312, "c": 7.988, "beta": 108.83}, "sites": [["Cs", "2a", 0.0235, 0, 0.2648], ["H", "2a", 0.1771, 0.4931, 0.3542], ["H", "2a", 0.5146, 0.2337, -0.0284], ["P", "2a", 0.4719, 0.9871, 0.7622], ["O", "2a", 0.1515, 0.9944, 0.6761], ["O", "2a", 0.3923, 0.4956, 0.392], ["O", "2a", 0.4135, 0.2964, 0.1211], ["O", "2a", 0.413, 0.6988, 0.1323]], "relaxed_in": "r²SCAN", "starting_structure": "a measured one, of the deuterated compound, from the Crystallography Open Database"}, "values": {"infrared_active_lines": 45, "strongest_line_cm-1": 2622, "its_intensity_km_per_mol": 3111, "total_intensity_km_per_mol": 10737, "highest_polar_longitudinal_frequency_cm-1": 3044, "lines": [{"frequency_cm-1": 45, "symmetry": "A (∥ b)", "relative_intensity": 0, "raman_active": true, "kinetic_energy": "Cs 67%, O 22%"}, {"frequency_cm-1": 47, "symmetry": "B (⊥ b)", "relative_intensity": 0, "raman_active": true, "kinetic_energy": "Cs 79%, O 15%"}, {"frequency_cm-1": 55, "symmetry": "A (∥ b)", "relative_intensity": 0, "raman_active": true, "kinetic_energy": "Cs 78%, O 16%"}, {"frequency_cm-1": 64, "symmetry": "B (⊥ b)", "relative_intensity": 0, "raman_active": true, "kinetic_energy": "O 92%", "motion": "turns H₂PO₄ groups"}, {"frequency_cm-1": 66, "symmetry": "A (∥ b)", "relative_intensity": 0, "raman_active": true, "kinetic_energy": "O 69%, Cs 26%", "motion": "turns H₂PO₄ groups"}, {"frequency_cm-1": 73, "symmetry": "A (∥ b)", "relative_intensity": 0, "raman_active": true, "kinetic_energy": "O 72%, Cs 17%"}, {"frequency_cm-1": 77, "symmetry": "A (∥ b)", "relative_intensity": 0, "raman_active": true, "kinetic_energy": "O 57%, Cs 32%"}, {"frequency_cm-1": 77, "symmetry": "B (⊥ b)", "relative_intensity": 0, "raman_active": true, "kinetic_energy": "Cs 41%, O 39%, P 19%", "motion": "shifts H₂PO₄ groups"}, {"frequency_cm-1": 87, "symmetry": "B (⊥ b)", "relative_intensity": 1, "raman_active": true, "kinetic_energy": "Cs 41%, O 40%, P 17%", "motion": "shifts H₂PO₄ groups"}, {"frequency_cm-1": 99, "symmetry": "A (∥ b)", "relative_intensity": 0, "raman_active": true, "kinetic_energy": "O 67%, Cs 21%"}, {"frequency_cm-1": 106, "symmetry": "B (⊥ b)", "relative_intensity": 0, "raman_active": true, "kinetic_energy": "O 61%, P 24%", "motion": "shifts H₂PO₄ groups"}, {"frequency_cm-1": 121, "symmetry": "A (∥ b)", "relative_intensity": 0, "raman_active": true, "kinetic_energy": "O 78%, P 20%", "motion": "shifts H₂PO₄ groups"}, {"frequency_cm-1": 142, "symmetry": "B (⊥ b)", "relative_intensity": 0, "raman_active": true, "kinetic_energy": "O 96%", "motion": "turns H₂PO₄ groups"}, {"frequency_cm-1": 218, "symmetry": "B (⊥ b)", "relative_intensity": 0, "raman_active": true, "kinetic_energy": "O 98%", "motion": "turns H₂PO₄ groups"}, {"frequency_cm-1": 229, "symmetry": "A (∥ b)", "relative_intensity": 2, "raman_active": true, "kinetic_energy": "O 78%, P 16%"}, {"frequency_cm-1": 362, "symmetry": "A (∥ b)", "relative_intensity": 0, "raman_active": true, "kinetic_energy": "O 96%", "motion": "bends H₂PO₄ groups"}, {"frequency_cm-1": 384, "symmetry": "B (⊥ b)", "relative_intensity": 0, "raman_active": true, "kinetic_energy": "O 95%", "motion": "bends H₂PO₄ groups"}, {"frequency_cm-1": 386, "symmetry": "A (∥ b)", "relative_intensity": 0, "raman_active": true, "kinetic_energy": "O 95%", "motion": "bends H₂PO₄ groups"}, {"frequency_cm-1": 428, "symmetry": "B (⊥ b)", "relative_intensity": 2, "raman_active": true, "kinetic_energy": "O 96%", "motion": "bends H₂PO₄ groups"}, {"frequency_cm-1": 483, "symmetry": "A (∥ b)", "relative_intensity": 5, "raman_active": true, "kinetic_energy": "O 71%, P 27%", "motion": "bends H₂PO₄ groups"}, {"frequency_cm-1": 495, "symmetry": "B (⊥ b)", "relative_intensity": 5, "raman_active": true, "kinetic_energy": "O 71%, P 23%", "motion": "bends H₂PO₄ groups"}, {"frequency_cm-1": 519, "symmetry": "B (⊥ b)", "relative_intensity": 3, "raman_active": true, "kinetic_energy": "O 71%, P 26%", "motion": "bends H₂PO₄ groups"}, {"frequency_cm-1": 536, "symmetry": "A (∥ b)", "relative_intensity": 0, "raman_active": true, "kinetic_energy": "O 76%, P 21%", "motion": "bends H₂PO₄ groups"}, {"frequency_cm-1": 549, "symmetry": "B (⊥ b)", "relative_intensity": 0, "raman_active": true, "kinetic_energy": "O 73%, P 23%", "motion": "bends H₂PO₄ groups"}, {"frequency_cm-1": 554, "symmetry": "A (∥ b)", "relative_intensity": 0, "raman_active": true, "kinetic_energy": "O 77%, P 17%", "motion": "bends H₂PO₄ groups"}, {"frequency_cm-1": 888, "symmetry": "B (⊥ b)", "relative_intensity": 0, "raman_active": true, "kinetic_energy": "O 86%", "motion": "stretches P–O symmetrically"}, {"frequency_cm-1": 893, "symmetry": "A (∥ b)", "relative_intensity": 8, "raman_active": true, "kinetic_energy": "H 96%", "motion": "bends H₂PO₄ groups"}, {"frequency_cm-1": 895, "symmetry": "B (⊥ b)", "relative_intensity": 0, "raman_active": true, "kinetic_energy": "H 97%", "motion": "bends H₂PO₄ groups"}, {"frequency_cm-1": 908, "symmetry": "A (∥ b)", "relative_intensity": 1, "raman_active": true, "kinetic_energy": "O 85%", "motion": "stretches P–O symmetrically"}, {"frequency_cm-1": 937, "symmetry": "B (⊥ b)", "relative_intensity": 15, "raman_active": true, "kinetic_energy": "O 59%, P 39%", "motion": "stretches P–O antisymmetrically"}, {"frequency_cm-1": 946, "symmetry": "A (∥ b)", "relative_intensity": 10, "raman_active": true, "kinetic_energy": "O 59%, P 39%", "motion": "stretches P–O antisymmetrically"}, {"frequency_cm-1": 1005, "symmetry": "A (∥ b)", "relative_intensity": 4, "raman_active": true, "kinetic_energy": "H 93%", "motion": "bends H₂PO₄ groups"}, {"frequency_cm-1": 1025, "symmetry": "A (∥ b)", "relative_intensity": 8, "raman_active": true, "kinetic_energy": "O 64%, P 31%", "motion": "stretches P–O symmetrically"}, {"frequency_cm-1": 1037, "symmetry": "B (⊥ b)", "relative_intensity": 4, "raman_active": true, "kinetic_energy": "H 97%", "motion": "bends H₂PO₄ groups"}, {"frequency_cm-1": 1076, "symmetry": "B (⊥ b)", "relative_intensity": 14, "raman_active": true, "kinetic_energy": "O 66%, P 31%", "motion": "stretches P–O symmetrically"}, {"frequency_cm-1": 1146, "symmetry": "B (⊥ b)", "relative_intensity": 23, "raman_active": true, "kinetic_energy": "O 55%, P 40%", "motion": "stretches P–O antisymmetrically"}, {"frequency_cm-1": 1148, "symmetry": "A (∥ b)", "relative_intensity": 3, "raman_active": true, "kinetic_energy": "O 50%, P 33%, H 17%", "motion": "stretches P–O antisymmetrically"}, {"frequency_cm-1": 1223, "symmetry": "B (⊥ b)", "relative_intensity": 6, "raman_active": true, "kinetic_energy": "H 87%", "motion": "bends H₂PO₄ groups"}, {"frequency_cm-1": 1233, "symmetry": "A (∥ b)", "relative_intensity": 0, "raman_active": true, "kinetic_energy": "H 79%", "motion": "bends H₂PO₄ groups"}, {"frequency_cm-1": 1268, "symmetry": "A (∥ b)", "relative_intensity": 2, "raman_active": true, "kinetic_energy": "H 93%", "motion": "bends H₂PO₄ groups"}, {"frequency_cm-1": 1313, "symmetry": "B (⊥ b)", "relative_intensity": 0, "raman_active": true, "kinetic_energy": "H 93%", "motion": "bends H₂PO₄ groups"}, {"frequency_cm-1": 2498, "symmetry": "A (∥ b)", "relative_intensity": 24, "raman_active": true, "kinetic_energy": "H 91%", "motion": "stretches O–H"}, {"frequency_cm-1": 2622, "symmetry": "B (⊥ b)", "relative_intensity": 100, "raman_active": true, "kinetic_energy": "H 92%", "motion": "stretches O–H"}, {"frequency_cm-1": 2944, "symmetry": "B (⊥ b)", "relative_intensity": 98, "raman_active": true, "kinetic_energy": "H 93%", "motion": "stretches O–H"}, {"frequency_cm-1": 2948, "symmetry": "A (∥ b)", "relative_intensity": 0, "raman_active": true, "kinetic_energy": "H 93%", "motion": "stretches O–H"}]}, "ground_state": {"method": "r²SCAN", "program": "dft", "energy_above_hull_meV_per_atom": 0, "magnetic_order": "none"}, "notes_on_the_results": {"notes": ["The second strongest line, at 2944 cm⁻¹, is 98% as strong as the strongest, so a small error could make them change places.", "The Born charges, as means over directions and each element's atoms, are 1.32 for Cs, 0.85 for H, 3.26 for P and −1.57 for O. A line's dipole needn't follow from the mean Born charges, since their principal values run from 0.20 to 2.02 for H and from −2.59 to −0.89 for O.", "A proton lies in a short hydrogen bond, which harmonic vibrations describe poorly."]}, "run_times": {"this_property": ["r²SCAN DFPT Γ-point phonons, permittivity and Born charges with their ground state (16 atoms, 40 k-points, further k-points of its own for the field's response): 33 s on 16 vCPUs (AMD EPYC)."]}}